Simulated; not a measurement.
{"formula": "MnRhPt2", "space_group": "Cmmm", "property": "altermagnetism and spin splitting", "method": {"name": "r²SCAN", "program": "dft", "known_error": "Its classing of a given order agreed with a second analysis for all 137 antiferromagnets in our tests, so it is as sure as the calculated order and structure."}, "notes": ["The values leave out spin–orbit coupling.", "The remaining notes are on the crystal's structure and ground state.", "r²SCAN can give a metal moments that are too large, or that the real one lacks, and can choose the wrong order."], "values": {"is_altermagnet": false, "largest_spin_moment_within_a_sphere_μB": 4.05}, "structure": {"cell": {"a": 5.484, "b": 7.709, "c": 2.757}, "sites": [["Mn", "2a", 0, 0, 0], ["Rh", "2b", 0.5, 0, 0], ["Pt", "4f", 0.25, 0.25, 0.5]], "relaxed_in": "r²SCAN", "starting_structure": "a calculated one from the Alexandria database"}, "ground_state": {"method": "r²SCAN", "program": "dft", "energy_above_hull_meV_per_atom": 12, "magnetic_order": "antiferromagnetic"}, "notes_on_the_results": {"notes": ["In the calculated order, spins are opposed in all of the Mn–Mn pairs at 2.76 Å. The real crystal's pattern can be another.", "It isn't an altermagnet, since a translation takes one spin's atoms to the other's, which makes the two spins' bands the same at every k-point. None of the orders that were searched is one."]}}